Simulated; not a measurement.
{"formula": "Tl2NbOCl5", "space_group": "I4mm", "property": "electric field gradients and quadrupole couplings", "method": {"name": "r²SCAN+rVV10", "program": "dft", "known_error": "In our tests on 74 crystals, 83 quadrupole couplings of various elements lay typically 10% from the measured ones, and within 25% four times in five, though small ones can be far off."}, "notes": ["The gradients are for atoms at rest. Vzz is the tensor's principal value of largest size. A coupling is the size of eQVzz/h, for the isotope's tabulated quadrupole moment Q (Stone, IAEA, INDC(NDS)-0833, 2021). A site's number counts its element's sites in the structure's order.", "Spin–orbit coupling is left out, which can move the gradients at and beside Tl. In our tests it moved some heavy elements' by next to nothing, and Bi's in Bi₂Se₃ by over half.", "We haven't compared a gradient at Tl with measurement, so the known error doesn't cover it.", "The remaining notes are on the crystal's structure and ground state.", "The gap of a halide in r²SCAN+rVV10 is typically 25 to 35% too narrow, by our tests."], "caution": "Some of these results are doubtful; see the notes after them.", "structure": {"cell": {"a": 6.793, "c": 9.865}, "sites": [["Tl", "4b", 0, 0.5, 0], ["Nb", "2a", 0, 0, 0.2311], ["O", "2a", 0, 0, 0.0565], ["Cl", "2a", 0, 0, 0.498], ["Cl", "8c", 0.2494, 0.2494, 0.2578]], "relaxed_in": "r²SCAN+rVV10", "starting_structure": "a calculated one from the Alexandria database"}, "values": {"sites": {"Tl": {"Vzz_1e21_V_per_m2": -5.56, "asymmetry": 0.9}, "Nb": {"Vzz_1e21_V_per_m2": -13.3, "asymmetry": 0.0, "isotope": "93Nb", "quadrupole_coupling_size_MHz": 103, "highest_NQR_line_MHz": 17.2}, "O": {"Vzz_1e21_V_per_m2": -6.03, "asymmetry": 0.0, "isotope": "17O", "quadrupole_coupling_size_MHz": 3.73, "highest_NQR_line_MHz": 1.12}, "Cl1": {"Vzz_1e21_V_per_m2": 1.8, "asymmetry": 0.0, "Vzz_axis": "along c (towards a neighbouring Nb)", "isotope": "35Cl", "quadrupole_coupling_size_MHz": 3.55, "highest_NQR_line_MHz": 1.78}, "Cl2": {"Vzz_1e21_V_per_m2": 6.71, "asymmetry": 0.65, "Vzz_axis": "towards a neighbouring Nb", "isotope": "35Cl", "quadrupole_coupling_size_MHz": 13.3, "highest_NQR_line_MHz": 7.08}}}, "ground_state": {"method": "r²SCAN+rVV10", "program": "dft", "energy_above_hull_meV_per_atom": 29, "magnetic_order": "none"}, "notes_on_the_results": {"notes": ["By Löwdin's projections, Cl1's p orbital along the axis of Vzz holds 1.83 electrons, and the two across it 1.84 each on average; Cl2's p orbital along the axis of Vzz holds 1.71 electrons, and the two across it 1.82 each on average. These counts move charge from anions to cations, so they compare only between sites with like neighbours, and to about 0.03 electron. In our tests an imbalance of under 0.2 electron followed the gradient poorly.", "Where the asymmetry is near 1, Vzz's sign and axis say little."]}, "run_times": {"this_property": ["r²SCAN+rVV10 single point with electric field gradients (9 atoms, 200 k-points): 22 s on 4 vCPUs (Intel Xeon).", "r²SCAN+rVV10 single point (9 atoms, 200 k-points): 24 s on 4 vCPUs (Intel Xeon).", "Together these used 3.1 vCPU-minutes."]}}